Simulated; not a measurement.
{"formula": "PdP2", "space_group": "Pa-3", "property": "orbital make-up of the electronic states", "method": {"name": "r²SCAN, with Löwdin's projections of the states", "program": "our DFT code", "known_error": "In our tests on 61 crystals, our DFT code and VASP agreed within 0.05 eV on a centre and 1 point on a share nine times in ten, but another choice of orbitals often changes a share by 10 to 60% of itself, and typically moves a centre by 0.1 eV, or by 0.3 for an early metal's d and 0.7 for a metal's p."}, "notes": ["Our DFT code projects the states on free atoms' orbitals, made orthogonal by Löwdin's method, and our own script averages over energy, so counts and shares are approximate.", "A shell's centre is the mean energy of the middle 80% of its filled states, over all its element's atoms, and its marks are the means around their 10% and 90% points. Its count includes its share of the bonds, so a formally empty shell has one too.", "Energies are from the valence-band top, and states are counted down to −12 eV, or −17 for P 3p. A shell may have gaps between its marks, so its centre is a mean and needn't be a level. Weight in a distant band can pull a mark far out, and the centre too.", "The shares of the highest filled and the lowest empty state are means over any states that are degenerate with them. Those within 0.3 eV can differ, since a flatter band nearby can outweigh that state.", "The rest of the states lies in shells that aren't named, such as most elements' outer s, or in no orbital, as between the atoms. Most metals' empty p shells aren't projected on, so their neighbours' counts and shares take in part of that weight."], "caution": "The crystal's structure or ground state is in some doubt; see the notes after the results.", "values": {"filled_shells": {"Pd 4d": {"electrons_per_atom": 8.9, "centre_eV": -4.69, "lower_mark_eV": -6.7, "upper_mark_eV": -3.1}, "P 3p": {"electrons_per_atom": 3.5, "centre_eV": -4.02, "lower_mark_eV": -8.2, "upper_mark_eV": -1.1}}, "shares_within_0.3_eV_of_the_valence_band_top_percent": {"P 3p": 88, "Pd 4d": 4, "the rest": 8}, "shares_within_0.3_eV_of_the_conduction_band_bottom_percent": {"P 3p": 43, "Pd 4d": 34, "the rest": 23}, "shares_of_the_highest_filled_state_percent": {"P 3p": 92, "Pd 4d": 2, "the rest": 6}, "shares_of_the_lowest_empty_state_percent": {"Pd 4d": 43, "P 3p": 26, "the rest": 31}}, "structure": {"cell": {"a": 5.741}, "sites": [["Pd", "4a", 0, 0, 0], ["P", "8c", 0.3907, 0.3907, 0.3907]], "relaxed_in": "r²SCAN", "starting_structure": "a calculated one from the Alexandria database"}, "ground_state": {"method": "r²SCAN", "program": "our DFT code", "energy_above_hull_meV_per_atom": 59, "magnetic_order": "none"}, "notes_on_the_results": {"notes": ["The remaining notes are on the crystal's structure and ground state.", "The crystal lies 59 meV per atom above another structure of this formula, one from the Materials Project in space group C2/c.", "In r²SCAN, a gap as narrow as this crystal's is often half the real one, or less."]}, "run_times": {"this_property": ["Our DFT code, r²SCAN single point with density of states (12 atoms, 5×5×5 k-mesh, 10×10×10 k-mesh for the density of states): 8 s on 16 vCPUs (AMD EPYC)."]}}